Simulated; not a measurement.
{"fragment": "Mo(CH2CHCH2)3", "formula": "MoC9H15", "covered_by": "O*, 16 in the cell, or 9.1 a nm²", "face": "Mo(110)", "about": "Part of a network of reactions for the thermal atomic layer deposition of Mo on itself. The slab was cut from the crystal at rev-vdW-DF2's lattice (a = 3.149 Å), and is 6.7 Å thick, with its lowest 50% of atoms held. In rev-vdW-DF2's tests of this slab with Cl, CO and an adatom, a finer k-mesh than the energies' moved an energy of adsorption by up to 0.03 eV (1.5%), a wider cell (where the site was the same) by 0.02 eV (0.8%), and more held layers by 0.02 eV (0.9%), where the percentages are of those energies' mean size. ", "method": "Plane-wave PAW DFT in our DFT code. rev-vdW-DF2 made the structures and vibrations, from starts that learned potentials proposed, and r²SCAN+rVV10, optB88-vdW and RPBE are single points on those structures. optB88-vdW is close kin to rev-vdW-DF2, so their agreement shows little. RPBE has no dispersion, so it binds large fragments too weakly, to the slab and to each other. A star marks what is adsorbed. Energies are electronic, with no zero-point energy unless they say so. PET-MAD ran with D3 dispersion. The slab is Mo100, with its lowest 50 atoms held, in a cell of 1.75 nm² by 25 Å, with a dipole correction. Its k-mesh is 2×2 shifted for structures and 3×3 for energies, which are extrapolated from a Gaussian smearing of 0.2 eV. Each energy had a search for lower electronic states. rev-vdW-DF2's also tested for a magnet, and the other methods have spin only where it found one. In a bond or a structure the slab's atoms are marked (s) and the layer's (l), and z is from the slab's highest atom under the layer alone. Atoms count as bonded within 1.22 times the sum of their covalent radii plus 0.1 Å, and hollows of different stacking aren't told apart. Wavenumbers are with the slab held still, so by the reduced mass the stretch of a bond to one of its atoms is too low, by up to about half where that atom is much the lighter. The layer is held still too, so the stretch of a heavy atom's bond to one of its light atoms can be several times too low. The layer's copies are spectators, and whatever the equation names is added to them. Every structure has that same count, which stay whole on the slab but are arranged anew, and its energy is taken against the layer alone, as its own search arranged it, which needn't be the lowest way. What is added can squeeze the spectators into the rest of a small cell, which can cost more than on a wide face at this coverage. Only a metal atom that is added, bare or in a complex, may bond to spectators, and not if one of its ligands is their like. Any other bond to one counts as another species, and so as another step. Whether such a layer would form, or last at a process's temperature, isn't tested here.", "the_layer_alone_in_rev-vdW-DF2": {"copies_by_their_bonds": {"O to 3 Mo": 15, "O to 4 Mo": 1}}, "known_errors": ["Against 9 binding energies of H, O and small molecules on Ru, Rh and Ir, derived from measurements, the mean absolute error was 0.33 eV (29% of the mean size) in rev-vdW-DF2, 0.49 (43%) in r²SCAN+rVV10, 0.33 (29%) in optB88-vdW and 0.29 (25%) in RPBE. In rev-vdW-DF2, all of them were too strong. RPBE's error is mostly that of NH₃ and two alkanes, which it binds too weakly or not at all. In rev-vdW-DF2, 7 differences between them of over 0.2 eV (0.61 on average) were 25% off, and 100% had the right sign. So rev-vdW-DF2 missed our pass mark (0.2 eV and 25%, with differences under 50% off and 85% right in sign). Trends between faces are barely tested. No measured case had a halogen, a precursor or a large ligand, or was on Mo or a compound.", "In all 26 whole reactions that were checked against tabulated enthalpies (of metal halides, carbonyls and RuO₄), all four methods put the way from the gaseous precursor to the film too far uphill, by a mean 1.6 to 1.9 eV a molecule (47% to 57% of the mean size). Their spread doesn't show this error, and how it's shared among the steps is unknown.", "That check is of clean faces. Among spectators only two values were checked, water's binding among O on Ru and CO's barrier to burning among O on Rh (with 0.44 of a layer, against the measured 0.5), and the mean absolute error was 0.18 eV (20% of the mean size) in rev-vdW-DF2, 0.33 (37%) in r²SCAN+rVV10, 0.18 (21%) in optB88-vdW and 0.27 (30%) in RPBE. These are too few for a pass.", "A lower arrangement may exist. A fragment that is no step's reactant has seldom had such a start.", "Of 161 random states and tops on covered faces, a search twice as long from another seed found one lower by over 0.1 eV for 29 (18%), by 1.12 eV at most, and only a higher one for 25. It found one for 1 of the 2 that had none.", "In 14 random cases with no spin in the narrower cells, VASP's r²SCAN+rVV10 gave the saddles' heights over their two ends within 0.008 eV of this program's on average (1.0% of their mean size), and 0.04 eV at worst."], "search": "The learned potential PET-MAD relaxed 73 starts, and then 32 changes to the lowest. Some were set aside, as it bonded to a spectator (3 starts); it broke up (2 starts). Another learned potential relaxed the lowest again. DFT relaxed 3 of the proposed structures.", "reaction": "Mo(solid) + 9 CH4(g) → Mo(CH2CHCH2)3* + 10.5 H2(g)", "its_energy_eV": {"covered": {"rev-vdW-DF2": 7.24, "r²SCAN+rVV10": 7.81, "optB88-vdW": 7.38, "RPBE": 11.64, "range": "4.40 eV, 52% of their mean size (0.57 eV without RPBE)", "signs": "agree"}, "clean": {"rev-vdW-DF2": 5.53, "r²SCAN+rVV10": 6.06, "optB88-vdW": 5.76, "RPBE": 9.35}}, "rise_from_the_clean_face_eV": {"rev-vdW-DF2": 1.71, "r²SCAN+rVV10": 1.75, "optB88-vdW": 1.63, "RPBE": 2.3, "range": "0.67 eV, 36% of their mean size (0.12 eV without RPBE)", "signs": "agree"}, "in_rev-vdW-DF2": {"bonded": "Mo to 4 Mo; C to 3 Mo; C to 1 Mo (×4); C to 2 Mo (×3); Mo to a spectator's O", "bonded_on_the_clean_face": "Mo to 4 Mo; C to 3 Mo (×3); H to 1 Mo (×3); C to 1 Mo (×4); C to 2 Mo", "bonds_to_the_slab_Å": {"Mo1–Mo(s)": [2.52, 2.69, 2.76, 3.02], "C2–Mo(s)": [2.38, 2.39, 2.53], "C5–Mo(s)": [2.42], "C10–Mo(s)": [2.3, 2.64], "C13–Mo(s)": [2.41, 2.61], "C15–Mo(s)": [2.27], "C18–Mo(s)": [2.37], "C21–Mo(s)": [2.46, 2.66], "C23–Mo(s)": [2.21]}, "own_bonds_Å": {"Mo1–C5": 2.31, "C2–C5": 1.5, "Mo1–C7": 2.15, "C5–C7": 1.46, "C10–C13": 1.46, "Mo1–C15": 2.58, "C13–C15": 1.47, "Mo1–H17": 2.12, "Mo1–C18": 2.3, "Mo1–H19": 2.05, "C18–H19": 1.14, "C18–C21": 1.48, "C21–C23": 1.47}, "bader_charge_e": -0.97, "bader_charges_e": {"Mo1": 0.94, "C2": -0.43, "C5": -0.25, "C7": -0.25, "C10": -0.31, "C13": -0.17, "C15": -0.29, "C18": -0.35, "C21": -0.25, "C23": -0.27}, "work_function_eV": {"the_layer_alone": 5.62, "with_it": 4.85}, "wavenumbers_cm-1": "92 111 156 163 177 197 204 217 236 241 264 266 287 296 352 367 404 413 430 461 470 473 494 527 607 639 662 674 688 698 820 859 864 883 896 903 926 942 952 971 1014 1017 1055 1079 1094 1143 1148 1156 1161 1178 1178 1269 1302 1322 1346 1357 1386 1388 1397 1403 2520 2623 2879 2963 2970 2973 2977 2979 3002 3006 3006 3025 3041 3045 3059", "to_the_nearest_spectators_Å": ["Mo1–O(l) 2.06", "H3–O(l) 2.19", "H12–O(l) 2.22"], "structure_Å": "Mo1 0.00 0.00 1.85; C2 1.05 3.19 1.73; H3 1.91 3.84 1.99; H4 0.18 3.65 2.22; C5 1.31 1.84 2.34; H6 2.38 1.60 2.46; C7 0.44 1.39 3.42; H8 0.94 0.90 4.26; H9 -0.37 2.06 3.73; C10 3.34 -3.66 1.88; H11 3.18 -4.64 2.34; H12 4.30 -3.23 2.19; C13 2.18 -2.77 1.99; H14 1.26 -3.27 2.32; C15 2.19 -1.32 2.18; H16 3.15 -0.85 2.43; H17 1.46 -1.04 2.99; C18 -2.15 0.68 2.28; H19 -1.67 -0.04 3.03; H20 -2.23 1.65 2.79; C21 -3.48 0.12 1.93; H22 -4.31 0.75 2.27; C23 -3.71 -1.32 2.02; H24 -4.69 -1.62 2.41; H25 -2.89 -1.91 2.44; Mo(s) -1.29 -1.12 -0.32; Mo(s) -1.97 1.42 0.04; Mo(s) 1.55 -1.20 0.00; Mo(s) 0.76 1.56 0.01; Mo(s) 2.46 4.15 -0.14; Mo(s) -0.25 4.04 -0.06; Mo(s) 5.06 -3.53 -0.12; Mo(s) 2.43 -3.65 -0.24; Mo(s) -3.84 -1.10 -0.18; Mo(s) -4.70 1.42 -0.04; O(l) -0.23 -1.93 1.17; O(l) 3.78 3.21 1.05; O(l) 5.58 -1.86 1.01"}, "run_times": ["a search for a fragment's layers with the learned potential PET-MAD (137 atoms): 3,365 s on 16 vCPUs (AMD EPYC).", "anneals by molecular dynamics, and relaxations with a learned potential, and not DFT (116 atoms): 121 s on one shared H100.", "relaxations with a learned potential, and not DFT, 2 runs (116 to 141 atoms): 1 to 2 s each on one shared H100.", "rev-vdW-DF2 relaxation of a slab in our DFT code, 7 runs (116 to 141 atoms): 97 to 576 s each on 16 vCPUs (AMD EPYC, Intel Xeon).", "rev-vdW-DF2 single point on a slab in our DFT code, with a search for lower electronic states, 3 runs (116 atoms): 46 to 705 s each on 16 vCPUs (AMD EPYC).", "a search for a fragment's poses with the learned potential PET-MAD (125 atoms): 1,179 s on 16 vCPUs (AMD EPYC).", "a search for a fragment's poses among spectators with the learned potential PET-MAD (141 atoms): 755 s on 16 vCPUs (Intel Xeon).", "r²SCAN+rVV10 single point on a slab in our DFT code, with a search for lower electronic states, 2 runs (116 to 141 atoms): 399 to 649 s each on 16 vCPUs (AMD EPYC, Intel Xeon).", "optB88-vdW single point on a slab in our DFT code, with a search for lower electronic states, 2 runs (116 to 141 atoms): 96 to 271 s each on 16 vCPUs (AMD EPYC, Intel Xeon).", "RPBE single point on a slab in our DFT code, with a search for lower electronic states, 2 runs (116 to 141 atoms): 96 to 244 s each on 16 vCPUs (AMD EPYC, Intel Xeon).", "a run of our DFT code that needed more memory, 2 runs (141 atoms): 408 to 635 s each on 16 vCPUs (AMD EPYC, Intel Xeon).", "rev-vdW-DF2 single point on a slab in our DFT code, with a search for lower electronic states, 2 runs (141 atoms): 421 to 917 s each on 32 vCPUs (Intel Xeon).", "rev-vdW-DF2 force constants of an adsorbate by finite differences in our DFT code, 5 runs (141 atoms): 1,323 to 4,823 s each on 16 vCPUs (AMD EPYC, Intel Xeon)."]}